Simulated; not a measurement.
{"formula": "Mg3AuZn2", "space_group": "P4/mmm", "property": "Mössbauer parameters", "of": {"nucleus": "197Au"}, "method": {"name": "r²SCAN", "program": "dft", "known_error": "Those of linear gold(I) were 11 to 38% too small, and those of square-planar gold(III) up to 1.9 mm/s off, most of all where the measured one is near zero."}, "notes": ["Spin–orbit coupling is left out, which can move the gradients at and beside Au. In our tests it moved some heavy elements' by next to nothing, and Bi's in Bi₂Se₃ by over half.", "The line was fitted to shifts from −1.47 to +2.45 mm/s, so one outside that range may be further off."], "structure": {"cell": {"a": 3.341, "c": 9.355}, "sites": [["Mg", "1a", 0, 0, 0], ["Mg", "2g", 0, 0, 0.3364], ["Au", "1d", 0.5, 0.5, 0.5], ["Zn", "2h", 0.5, 0.5, 0.167]], "relaxed_in": "r²SCAN", "starting_structure": "a calculated one from the Alexandria database"}, "values": {"sites": {"Au": {"isomer_shift_mm_per_s": null, "quadrupole_splitting_mm_per_s": -0.49, "Vzz_1e21_V_per_m2": -4.65, "asymmetry": 0, "Vzz_axis": "along c (towards a neighbouring Zn)"}}}, "ground_state": {"method": "r²SCAN", "program": "dft", "energy_above_hull_meV_per_atom": 81, "magnetic_order": "none"}, "notes_on_the_results": {"notes": ["The parameters are for atoms at rest. Velocities are for the γ ray of 77.3 keV. The splitting has the sign of eQVzz, for the ground level's tabulated quadrupole moment Q of +547 mb (Stone, IAEA, INDC(NDS)-0833, 2021).", "At Au the isomer shift comes out as +4.57 mm/s.", "By Löwdin's projections in the DFT code, Au's d orbitals hold 9.83 electrons, and dxy + dx²−y² − (dxz + dyz)/2 − dz² is +0.01, with z along the axis of Vzz. These counts move charge from anions to cations, so they compare only between sites with like neighbours, and to about 0.03 electron. A positive imbalance makes Vzz more positive, but uneven p orbitals, which aren't counted, often outweigh it.", "The isomer shift is against a source in Pt, from the density at the nucleus by a straight line that is fitted to the measured shifts of 12 sites. It misses those by nearly a fifth of their range, so the shift isn't given as a value."]}, "run_times": {"this_property": ["r²SCAN single point with electric field gradients (6 atoms, 3,888 k-points): 67 s on 4 vCPUs (Intel Xeon).", "r²SCAN single point with electric field gradients on a coarser k-mesh as a check (6 atoms, 1,800 k-points): 18 s on 4 vCPUs (Intel Xeon).", "r²SCAN single point (6 atoms, 864 k-points): 13 s on 4 vCPUs (AMD EPYC).", "Together these used 6.5 vCPU-minutes."]}}